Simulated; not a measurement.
{"formula": "BaLaGaSe4", "space_group": "P2_1/m", "property": "orbital make-up of the electronic states", "method": {"name": "r²SCAN+rVV10, with Löwdin's projections of the states", "program": "our DFT code", "known_error": "In our tests on 61 crystals, our DFT code and VASP agreed within 0.05 eV on a centre and 1 point on a share nine times in ten, but another choice of orbitals often changes a share by 10 to 60% of itself, and typically moves a centre by 0.1 eV, or by 0.3 for an early metal's d and 0.7 for a metal's p."}, "notes": ["Our DFT code projects the states on free atoms' orbitals, made orthogonal by Löwdin's method, and our own script averages over energy, so counts and shares are approximate.", "A shell's centre is the mean energy of the middle 80% of its filled states, over all its element's atoms, and its marks are the means around their 10% and 90% points. Its count includes its share of the bonds, so a formally empty shell has one too.", "Energies are from the valence-band top, and states are counted down to −12 eV, or −17 for Ba 5p, La 5d, Ga 4s, Ga 4p and Se 4p. A shell may have gaps between its marks, so its centre is a mean and needn't be a level. Weight in a distant band can pull a mark far out, and the centre too.", "The shares of the highest filled and the lowest empty state are means over any states that are degenerate with them. Those within 0.3 eV can differ, since a flatter band nearby can outweigh that state.", "The rest of the states lies in shells that aren't named, such as most elements' outer s, or in no orbital, as between the atoms. Most metals' empty p shells aren't projected on, so their neighbours' counts and shares take in part of that weight.", "The empty d shell of Ba is projected on for the shares, and not for the counts.", "The d shells of Ba and La are wide enough to take in part of the neighbours' states, so their weight in the filled states can be too high.", "The f shell of La is empty in the free atom, so its count is mixed in from other states, and its weight in the filled states depends much on the projection.", "r²SCAN puts the empty f levels of La too low, so their share of the lowest empty states can be too high.", "These states are calculated without spin–orbit coupling, which would split Ba 5p and Se 4p.", "The remaining notes are on the crystal's structure and ground state.", "The gap in r²SCAN+rVV10 is typically 20 to 30% too narrow, by our tests."], "values": {"filled_shells": {"Ba 5p": {"electrons_per_atom": 6.0, "centre_eV": -13.05, "lower_mark_eV": -13.6, "upper_mark_eV": -12.0}, "La 5d": {"electrons_per_atom": 1.7, "centre_eV": null, "lower_mark_eV": null, "upper_mark_eV": -1.3}, "La 4f": {"electrons_per_atom": 0.2, "centre_eV": -1.53, "lower_mark_eV": -3.3, "upper_mark_eV": -0.7}, "Ga 4s": {"electrons_per_atom": 1.0, "centre_eV": -7.69, "lower_mark_eV": -13.4, "upper_mark_eV": -5.5}, "Ga 4p": {"electrons_per_atom": 1.9, "centre_eV": null, "lower_mark_eV": null, "upper_mark_eV": -2.3}, "Se 4p": {"electrons_per_atom": 4.8, "centre_eV": -2.17, "lower_mark_eV": -4.3, "upper_mark_eV": -0.9}}, "shares_within_0.3_eV_of_the_valence_band_top_percent": {"Se 4p": 92, "La 5d": 2, "La 4f": 1, "Ga 4p": 1, "Ba 5d": 1, "the rest": 3}, "shares_within_0.3_eV_of_the_conduction_band_bottom_percent": {"La 5d": 51, "Ba 5d": 27, "Se 4p": 7, "La 4f": 4, "Ga 4p": 2, "Ga 4s": 2, "the rest": 7}, "shares_of_the_highest_filled_state_percent": {"Se 4p": 94, "La 5d": 3, "Ga 4p": 1, "the rest": 2}, "shares_of_the_lowest_empty_state_percent": {"La 5d": 52, "Ba 5d": 30, "Se 4p": 6, "Ga 4p": 2, "Ga 4s": 2, "La 4f": 1, "the rest": 7}}, "structure": {"cell": {"a": 6.893, "b": 6.963, "c": 8.813, "beta": 108.02}, "sites": [["Ba", "2e", 0.2458, 0.25, 0.437], ["La", "2e", 0.2677, 0.25, 0.9431], ["Ga", "2e", 0.7225, 0.25, 0.8134], ["Se", "2e", 0.915, 0.25, 0.631], ["Se", "2e", 0.9238, 0.25, 0.0869], ["Se", "4f", 0.4877, 0.5116, 0.7649]], "relaxed_in": "r²SCAN+rVV10", "starting_structure": "a calculated one from the Alexandria database"}, "ground_state": {"method": "r²SCAN+rVV10", "program": "our DFT code", "energy_above_hull_meV_per_atom": 15, "magnetic_order": "none"}, "notes_on_the_results": {"notes": ["Part of La 5d lies far down, among the s bands, which pull its lower mark down to −11.3 eV, and can pull its centre too, which comes out at −3.21 eV, so neither is given as a value.", "Part of Ga 4p lies far down, among the s bands, which pull its lower mark down to −13.0 eV, and can pull its centre too, which comes out at −6.08 eV, so neither is given as a value.", "The highest energy at which Ba 5p holds most of the states is −12.84 eV, with no empty range between that and the next filled states."]}, "run_times": {"this_property": ["Our DFT code, r²SCAN+rVV10 single point with density of states, 2 runs (14 atoms, 48 k-points, 504-point k-mesh for the density of states): 54 to 55 s each on 16 vCPUs (AMD EPYC).", "Of these, the runs added for the analysis of the shells (methods run: r²SCAN+rVV10) used 14 vCPU-minutes.", "Of these, the runs added for the analysis of the band edges (methods run: r²SCAN+rVV10) used 15 vCPU-minutes.", "A calculation may also rest on runs that weren't added for it."]}}